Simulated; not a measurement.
{"formula": "MgCu5Au6", "space_group": "Immm", "property": "orbital make-up of the electronic states", "method": {"name": "r²SCAN, with Löwdin's projections of the states", "program": "our DFT code", "known_error": "In our tests on 61 crystals, our DFT code and VASP agreed within 0.05 eV on a centre and 1 point on a share nine times in ten, but another choice of orbitals often changes a share by 10 to 60% of itself, and typically moves a centre by 0.1 eV, or by 0.3 for an early metal's d and 0.7 for a metal's p."}, "notes": ["Our DFT code projects the states on free atoms' orbitals, made orthogonal by Löwdin's method, and our own script averages over energy, so counts and shares are approximate.", "A shell's centre is the mean energy of the middle 80% of its filled states, over all its element's atoms, and its marks are the means around their 10% and 90% points. Its count includes its share of the bonds, so a formally empty shell has one too.", "Energies are from the Fermi level, and states are counted down to −12 eV. A shell may have gaps between its marks, so its centre is a mean and needn't be a level. Weight in a distant band can pull a mark far out, and the centre too.", "Densities of states are of both spins, and are converged to about 5%, except beside narrow peaks and in dips. Those at the Fermi level are averaged over about 0.1 eV, so beside a steep edge they take in its tail.", "These states are calculated without spin–orbit coupling, which would split Au 5d."], "caution": "Some of these results are doubtful; see the notes after them.", "values": {"filled_shells": {"Cu 3d": {"electrons_per_atom": 9.8, "centre_eV": -2.55, "lower_mark_eV": -4.5, "upper_mark_eV": -1.8}, "Au 5d": {"electrons_per_atom": 9.8, "centre_eV": -4.9, "lower_mark_eV": -6.4, "upper_mark_eV": -2.6}}, "states_at_the_fermi_level_per_eV_per_atom": 0.29, "mean_states_per_eV_per_atom_in_ranges_from_the_fermi_level": {"−1.5 to 0 eV": 0.31, "−0.3 to 0 eV": 0.29, "0 to 0.3 eV": 0.28, "0 to 1.5 eV": 0.26}, "shares_at_the_fermi_level_percent": {"Cu 3d": 15, "Au 5d": 14, "the rest": 71}, "states_at_the_fermi_level_per_eV_per_atom_of_its_element": {"Cu 3d": 0.1, "Au 5d": 0.081}}, "structure": {"cell": {"a": 4.147, "b": 6.939, "c": 12.446}, "sites": [["Mg", "2a", 0, 0, 0], ["Cu", "2d", 0.5, 0, 0.5], ["Cu", "4i", 0, 0, 0.3292], ["Cu", "4j", 0.5, 0, 0.1629], ["Au", "4h", 0, 0.2381, 0.5], ["Au", "8l", 0, 0.256, 0.1684]], "relaxed_in": "r²SCAN", "starting_structure": "a calculated one from the Alexandria database"}, "ground_state": {"method": "r²SCAN", "program": "our DFT code", "energy_above_hull_meV_per_atom": 20, "magnetic_order": "none"}, "notes_on_the_results": {"notes": ["Within 1.5 eV of the Fermi level the density of states, per eV and atom and averaged over about 0.1 eV, is highest (0.46) at the lower end of that range. Within 1.5 eV of the Fermi level it is lowest (0.23) at +1.40 eV.", "The rest of the states lies in shells that aren't named, such as most elements' outer s, or in no orbital, as between the atoms. At the Fermi level it is so large that the named shells are a poor description. Most metals' empty p shells aren't projected on, so their neighbours' counts and shares take in part of that weight."]}, "run_times": {"this_property": ["Our DFT code, r²SCAN single point with density of states (12 atoms, 9×9×9 k-mesh, 17×17×17 k-mesh for the density of states): 77 s on 16 vCPUs (AMD EPYC)."]}}